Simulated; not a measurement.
{"formula": "Rb3Ce2USe6", "space_group": "C2/m", "property": "band gap", "method": {"name": "HSE06, without phonons or spin–orbit coupling", "program": "dft", "known_error": "We have no test on such magnets, and in our tests on four magnetic dioxides of actinides HSE06 missed the measured gap by 0.3 eV on average."}, "notes": ["The least direct gap is taken within one spin.", "HSE06's band edges were sought on its k-mesh, at points where the ground state's bands lie at or near their edges, and where its own levels pointed to a narrower gap. So a place that symmetry doesn't fix is usually taken from those bands, and is only rough.", "Spin–orbit coupling, which is left out, splits a partly filled f shell, and may change this gap markedly.", "Coordinates of k are in the reciprocal axes of the conventional cell.", "The remaining notes are on the crystal's structure and ground state.", "r²SCAN leaves the 4f electron of trivalent Ce at the Fermi level, which can make an insulator a metal. A partly filled 4f shell has several states in r²SCAN, and a calculation can end in one that is up to 0.1 eV per atom above the lowest.", "A partly filled 5f shell has several states in r²SCAN, and a calculation can end in one that is up to 0.1 eV per atom above the lowest, with another gap and another ranking of the magnetic orders.", "The ground state's moments on uranium are the spins alone, without the orbital moments that spin–orbit coupling brings. The real moments on uranium, and their order, may be quite different, or they may vanish.", "r²SCAN puts the filled 5f levels of uranium too high and the empty ones too low, so the real gap may be much wider than r²SCAN's.", "r²SCAN+rVV10 can choose the wrong magnetic order, or give one to a crystal that really has none."], "caution": "The crystal's structure or ground state is in some doubt; see the notes after the results.", "structure": {"cell": {"a": 7.581, "b": 13.131, "c": 8.284, "beta": 107.76}, "sites": [["Rb", "2a", 0, 0, 0], ["Rb", "4g", 0, 0.3325, 0], ["Ce", "4h", 0, 0.1666, 0.5], ["U", "2d", 0, 0.5, 0.5], ["Se", "4i", 0.237, 0, 0.703], ["Se", "8j", 0.2329, 0.3347, 0.7027]], "relaxed_in": "r²SCAN+rVV10", "starting_structure": "a calculated one from the Alexandria database"}, "values": {"band_gap_eV": 1.21, "gap_type": "indirect, but nearly direct", "valence_top_at": "near k = (0.36, 1, −0.38)", "conduction_bottom_at": "zone-boundary point k = (0, 1, 0)", "least_direct_gap_eV": 1.24, "least_direct_gap_at": "zone-boundary point k = (0, 1, 0)", "band_gap_with_spin_orbit_eV": null}, "ground_state": {"method": "r²SCAN+rVV10", "program": "dft", "energy_above_hull_meV_per_atom": 0, "band_gap_eV": 0.43, "band_gap_with_spin_orbit_eV": 0.39, "magnetic_order": "ferromagnetic", "kind_of_order_is_decided_in_this_method": false}, "notes_on_the_results": {"notes": ["Both edges belong to the majority spin.", "HSE06 with spin–orbit coupling isn't set up here for magnets. The change that the coupling makes in r²SCAN+rVV10 would leave a gap of 1.17 eV, but what it does to this partly filled shell there needn't hold in HSE06.", "The remaining notes are on the crystal's structure and ground state.", "The magnetic order is undecided, since the lowest states are too close to rank with confidence.", "The gap depends on the order: in r²SCAN+rVV10 and on the same k-points, another state, with opposed spins and no net moment, has a gap that is 0.05 eV wider."]}, "run_times": {"this_property": ["HSE06 single point with band energies, 2 runs (12 atoms, 3×3×3 k-mesh, bands at 7 k-points, spin-polarised): 15 to 73 min each on 16 vCPUs (Intel Xeon).", "PBEsol+U single point, 2 runs (12 atoms, 8 k-points, spin-polarised): 31 s to 4.3 min each on 4 vCPUs (Intel Xeon).", "PBEsol+U search for the lowest filling of the orbitals (12 atoms, 8 k-points, spin-polarised, light settings): 3.2 min on 4 vCPUs (Intel Xeon).", "Together these used 24 vCPU-hours."]}}